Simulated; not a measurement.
{"formula": "CaPdF6", "space_group": "R-3m", "property": "Bader charges", "method": {"name": "r²SCAN, with Bader's analysis of the density", "program": "our DFT code", "known_error": "In our tests on over 100 crystals, our DFT code's and VASP's mean charges of an element differed by 0.01 e in the median, and by about 0.3 e at most, in perchlorates, where our DFT code's match a calculation with all the electrons."}, "notes": ["A Bader charge is not an oxidation state: in a salt it's usually smaller, and in an alloy it also counts how the atoms share the space.", "Our own script averages the atoms' charges, and gives any maximum of the density on a bond between two like atoms of a non-metal or metalloid to those atoms.", "The remaining notes are on the crystal's structure and ground state.", "In our tests on compounds of Rh, Ir, Pd, Pt or Au with oxygen or a halogen, the gap in r²SCAN was typically 30 to 50% narrower than HSE06's, which may itself be too wide."], "caution": "The crystal's structure or ground state is in some doubt; see the notes after the results.", "values": {"mean_charges_e": {"Ca": 1.77, "Pd": 1.89, "F": -0.61}, "mean_basin_volumes_Å3": {"Ca": 12.5, "Pd": 10.4, "F": 12.4}}, "structure": {"cell": {"a": 7.059, "c": 6.781}, "sites": [["Ca", "3a", 0, 0, 0], ["Pd", "3b", 0, 0, 0.5], ["F", "18h", 0.1202, 0.8798, 0.6795]], "relaxed_in": "r²SCAN", "starting_structure": "a calculated one from the Alexandria database"}, "ground_state": {"method": "r²SCAN", "program": "our DFT code", "energy_above_hull_meV_per_atom": 48, "magnetic_order": "none"}, "notes_on_the_results": {"notes": ["The remaining notes are on the crystal's structure and ground state.", "The crystal lies 48 meV per atom above another structure of this formula, a measured one (COD 1537399) in space group R-3."]}, "run_times": {"this_property": ["Our DFT code, r²SCAN single point with Bader charges (8 atoms, 432 k-points): 8 s on 4 vCPUs (AMD EPYC)."]}}